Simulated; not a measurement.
{"formula": "Cs2SrSnCl6", "space_group": "Fm-3m", "property": "Bader charges", "method": {"name": "r²SCAN+rVV10, with Bader's analysis of the density", "program": "our DFT code", "known_error": "In our tests on over 100 crystals, our DFT code's and VASP's mean charges of an element differed by 0.01 e in the median, and by about 0.3 e at most, in perchlorates, where our DFT code's match a calculation with all the electrons."}, "notes": ["A Bader charge is not an oxidation state: in a salt it's usually smaller, and in an alloy it also counts how the atoms share the space.", "Our own script averages the atoms' charges, and gives any maximum of the density on a bond between two like atoms of a non-metal or metalloid to those atoms.", "The values leave out spin–orbit coupling.", "The remaining notes are on the crystal's structure and ground state.", "The gap of a halide in r²SCAN+rVV10 is typically 25 to 35% too narrow, by our tests.", "With spin–orbit coupling a gap in r²SCAN+rVV10 is usually too narrow, so it needn't be nearer the real one than the gap without."], "structure": {"cell": {"a": 11.181}, "sites": [["Cs", "8c", 0.25, 0.25, 0.25], ["Sr", "4a", 0, 0, 0], ["Sn", "4b", 0.5, 0.5, 0.5], ["Cl", "24e", 0.2514, 0, 0]], "relaxed_in": "r²SCAN+rVV10", "starting_structure": "a calculated one from the Alexandria database"}, "values": {"mean_charges_e": {"Cs": 0.9, "Sr": 1.6, "Sn": 1.37, "Cl": -0.79}, "mean_basin_volumes_Å3": {"Cs": 43.1, "Sr": 17.8, "Sn": 20.8, "Cl": 36.9}}, "ground_state": {"method": "r²SCAN+rVV10", "program": "our DFT code", "energy_above_hull_meV_per_atom": 49, "magnetic_order": "none"}, "run_times": {"this_property": ["Our DFT code, r²SCAN+rVV10 single point with Bader charges (10 atoms, 5×5×5 k-mesh): 10 s on 4 vCPUs (AMD EPYC)."]}}